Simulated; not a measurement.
{"formula": "ZnSiP2", "space_group": "I-42d", "property": "relaxed structure and ground state", "method": {"name": "revPBE", "program": "dft", "in_general": "The crystal is relaxed with density functional theory in a plane-wave PAW code, using revPBE, a GGA functional, with spin. DFT starts from a learned potential's guess (PET-MAD or PET-OMat) where that lies near the starting structure, and from the starting structure too where the guess goes far. A few collinear magnetic orders are tried wherever a moment survives, and the relaxation keeps the starting symmetry unless such an order lowers it. All this is at 0 K, for perfectly ordered crystals, without zero-point energy, spin–orbit coupling, a Hubbard U or long-range dispersion forces."}, "structure": {"cell": {"a": 5.455, "c": 10.591}, "sites": [["Zn", "4a", 0, 0, 0], ["Si", "4b", 0, 0, 0.5], ["P", "8d", 0.2685, 0.25, 0.125]], "relaxed_in": "revPBE", "starting_structure": "a calculated one from the Open Quantum Materials Database", "before_relaxation": {"space_group": "I-42d", "cell": {"a": 5.412, "c": 10.493}, "sites": [["Zn", "4a", 0, 0, 0], ["Si", "4b", 0, 0, 0.5], ["P", "8d", 0.2675, 0.25, 0.125]]}}, "values": {"volume_Å3_per_atom": 19.69, "density_g_per_cm3": 3.28, "formation_energy_eV_per_atom": -0.325, "band_gap_eV": 1.45, "least_direct_gap_eV": 1.45, "magnetic_order": "none"}, "notes_on_the_results": {"notes": ["Relaxed ZnSiP₂: space group I-42d, 8 atoms in the primitive cell, 19.69 Å³ per atom, 3.28 g/cm³", "Neighbours: Zn has 4 P at 2.40 Å [ZnP₄ tetrahedron]. Si has 4 P at 2.28 Å [SiP₄ tetrahedron]. P has 2 Si at 2.28 Å and 2 Zn at 2.40 Å. The shortest Zn–Zn distance is 3.80 Å, Zn–Si 3.80 Å and Si–Si 3.80 Å.", "Formation energy: −0.325 eV per atom, from hcp Zn (space group P6_3/mmc), Si (space group Fd-3m) and black P (space group Cmce; measured enthalpies start from red P or else from white P, which lies higher).", "Magnetism: no moments survive from a start with parallel spins.", "Band gap (revPBE): 1.45 eV, direct, at Γ."]}, "run_times": {"this_calculation": ["revPBE single point, 2 runs (8 atoms): 3 s (245 k-points) and 4 s (75 k-points, spin-polarised) on 4 vCPUs (AMD EPYC).", "revPBE relaxation (8 atoms, 75 k-points, 5 steps): 5 s on 4 vCPUs (AMD EPYC).", "revPBE single point with band energies, 2 runs (8 atoms, 75 k-points): 2 s (bands at 11 k-points) and 6 s (bands at 61 k-points) on 4 vCPUs (AMD EPYC).", "Together these used 80 vCPU-seconds."]}}